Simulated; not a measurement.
{"formula": "ScZrAg", "space_group": "Cmcm", "property": "optical response and colour of a metal", "method": {"name": "r²SCAN", "program": "dft", "known_error": "In our tests on 21 metals, its reflectance near 633 nm missed the measured one by 4 percentage points in the median, but by 19 to 28 in copper, TiN and AuAl₂, and in an earlier test by 38 in VN."}, "notes": ["The spectrum is that of independent particles, without local fields or spin–orbit coupling. The free electrons' damping isn't calculated, but taken as 0.1 eV. The transitions between bands are smeared by 0.1 eV, and their lifetimes, which would smooth peaks and dips, are left out.", "A reflectance is a flat surface's at normal incidence, and the colour is that of its mirror reflection in daylight. They and ε are means over polarisations. The film is free-standing and has that mean ε, and the sunlight is AM1.5G. The sphere is far smaller than the wavelength, and a value for a range is a mean over photon energy.", "r²SCAN puts the filled d bands of Ag too high, so any transitions from them begin too low, in a true metal by some tenths of an eV.", "The lowest plasmon is taken as the first energy at which ε₁ rises through zero with an ε₂ under 2, or under 5 if that zero is sharp. The strongest peak of energy loss can lie far higher. Over 8 eV ε₁ often grazes zero, so the plasmon can be many eV wide, and another zero could have counted. Its energy hasn't been tested against measurement."], "values": {"unscreened_plasma_energy_of_free_electrons_eV": 3.28, "least_unscreened_plasma_energy_over_polarisations_eV": 2.53, "polarisation_of_plasmon_and_onset": "along c", "lowest_plasmon_eV": 12.05, "interband_onset_eV": null, "reflectance_percent": {"450 nm": 57, "550 nm": 56, "633 nm": 56, "650 nm": 57}, "permittivity_at_633_nm": {"ε1": -2.7, "ε2": 20}, "interband_ε2": {"0.5 eV": 65, "0.75 eV": 41, "1 eV": 39, "1.25 eV": 33, "1.5 eV": 27, "2 eV": 19, "3 eV": 13, "5 eV": 5.7}, "plasmonic_quality_−ε1/ε2_at_633_nm": 0.14, "colour_CIELAB": {"L*": 80, "a*": 0, "b*": -1, "C*": 1}, "sunlight_absorbed_by_an_opaque_piece_percent": 39, "daylight_through_a_10_nm_film_percent": 23, "width_of_hyperbolic_range_eV": 0.0, "absorption_of_a_small_sphere_in_water_um2_per_um3": {"400 to 700 nm": 16, "700 to 1350 nm": 4.8}, "mean_interband_ε2_from_800_to_2500_nm": 38}, "structure": {"cell": {"a": 3.253, "b": 15.808, "c": 4.917}, "sites": [["Sc", "4c", 0, 0.0954, 0.25], ["Zr", "4c", 0, 0.776, 0.25], ["Ag", "4c", 0, 0.4393, 0.25]], "relaxed_in": "r²SCAN", "starting_structure": "a calculated one from the Alexandria database"}, "ground_state": {"method": "r²SCAN", "program": "dft", "energy_above_hull_meV_per_atom": 46, "magnetic_order": "none"}, "notes_on_the_results": {"notes": ["The free electrons' plasma energy is 3.28 eV (3.5 along a, 2.5 along b and 3.6 along c). The plasmon is given for light polarised along c, where the crystal conducts best. That polarisation's ε₁ first rises through zero at 0.76 eV, but with an ε₂ of 38 that is too damped to count as a plasmon. The lowest zero that is sharp, or has little loss, is the plasmon at 12.05 eV.", "Up to 8 eV, the mean ε₂ of the transitions between bands has a local peak of 7.1 at 6.1 eV. For light polarised along c, the ε₂ of the transitions between bands is already over 1 at 0.3 eV, the lowest energy that is looked at, so no onset is given. A clear window, in which it stays under 1 just above the plasmon, is looked for only where the plasmon lies under 5 eV.", "At 633 nm, depending on the polarisation, it reflects 56% along a, 53% along b and 59% along c, a contrast of 6 points.", "Between 0.5 and 5 eV, a small sphere of it in water absorbs with its most prominent peak at 4.36 eV, where its cross-section for each volume is 75 μm² per μm³ and ε is −2.4 + 5.4i for the polarisation that absorbs most. The sphere's plasmon needs ε₁ near −3.5 and a small ε₂.", "From 4.97 eV to 5.59 eV, ε₁ is negative for one polarisation and positive for another, and that is the widest of several such stretches. But to count as hyperbolic it has to be larger in size than ε₂ in both, and no such range is 0.05 eV wide. Within that stretch it comes nearest at 5.32 eV, where ε is −0.48 + 5.7i along a, 0.53 + 5.4i along b and −1.3 + 5.5i along c."]}, "run_times": {"this_property": ["r²SCAN single point with independent-particle optics (6 atoms, 480 k-points, 240-point k-mesh for the optics, 100 bands, k·p interpolation between the k-points): 63 s on 4 vCPUs (AMD EPYC)."]}}